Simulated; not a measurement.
{"formula": "Ca4Mn2Al2O11", "space_group": "Fmmm", "property": "Bader charges", "method": {"name": "r²SCAN+U (U = 1.7 eV on Mn), with Bader's analysis of the density", "program": "our DFT code", "known_error": "In our tests on over 100 crystals, our DFT code's and VASP's mean charges of an element differed by 0.01 e in the median, and by about 0.3 e at most, in perchlorates, where our DFT code's match a calculation with all the electrons."}, "notes": ["Sites are numbered by element in the order of the structure's list, and are given only where an element's atoms differ by 0.05 e or more.", "A Bader charge is not an oxidation state: in a salt it's usually smaller, and in an alloy it also counts how the atoms share the space.", "Our own script averages the atoms' charges, and gives any maximum of the density on a bond between two like atoms of a non-metal or metalloid to those atoms.", "The remaining notes are on the crystal's structure and ground state.", "In our tests on oxides, the gap in r²SCAN with a U missed measured ones by 0.5 eV on average, and was about as often too wide as too narrow.", "r²SCAN+U can choose the wrong magnetic order, or give one to a crystal that really has none."], "structure": {"cell": {"a": 7.452, "b": 7.592, "c": 29.238}, "sites": [["Ca", "16m", 0, 0.2216, 0.0711], ["Ca", "16m", 0, 0.2484, 0.1933], ["Mn", "16n", 0.2423, 0, 0.3754], ["Al", "8d", 0.25, 0, 0.25], ["Al", "8g", 0.3243, 0, 0], ["O", "8f", 0.25, 0.25, 0.25], ["O", "8h", 0, 0.3353, 0], ["O", "8i", 0, 0, 0.1316], ["O", "8i", 0, 0, 0.2411], ["O", "8i", 0, 0, 0.3927], ["O", "16j", 0.25, 0.25, 0.1215], ["O", "16n", 0.2013, 0, 0.3157], ["O", "16n", 0.2115, 0, 0.0524]], "relaxed_in": "r²SCAN+U (U = 1.7 eV on Mn)", "starting_structure": "a calculated one from the Materials Project"}, "values": {"mean_charges_e": {"Ca": 1.59, "Mn": 2.0, "Al": 2.57, "O": -1.41}, "charges_of_unlike_sites_e": {"Al1": 2.59, "Al2": 2.54, "O1": -1.62, "O2": -1.67, "O3": -1.27, "O4": -1.61, "O5": -1.17, "O6": -1.25, "O7": -1.28, "O8": -1.54}, "mean_basin_volumes_Å3": {"Ca": 11.1, "Mn": 6.7, "Al": 3.4, "O": 12.9}}, "ground_state": {"method": "r²SCAN+U", "program": "our DFT code", "energy_above_hull_meV_per_atom": 43, "magnetic_order": "antiferromagnetic"}, "notes_on_the_results": {"notes": ["The remaining notes are on the crystal's structure and ground state.", "The crystal's relaxation began in space group C2/m with 38 atoms in the primitive cell, and ended within 0.03 Å of the higher symmetry of space group Fmmm."]}, "run_times": {"this_property": ["Our DFT code, r²SCAN+U single point with Bader charges (76 atoms, 160 k-points, spin-polarised): 3.5 min on 32 vCPUs (Intel Xeon)."]}}